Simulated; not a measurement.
{"formula": "Mg2InGa", "space_group": "Fm-3m", "property": "Bader charges", "method": {"name": "r²SCAN, with Bader's analysis of the density", "program": "our DFT code", "known_error": "In our tests on over 100 crystals, our DFT code's and VASP's mean charges of an element differed by 0.01 e in the median, and by about 0.3 e at most, in perchlorates, where our DFT code's match a calculation with all the electrons."}, "notes": ["A Bader charge is not an oxidation state: in a salt it's usually smaller, and in an alloy it also counts how the atoms share the space.", "Our own script averages the atoms' charges, and gives any maximum of the density on a bond between two like atoms of a non-metal or metalloid to those atoms.", "Electrons between the atoms, as in an electride, count as an atom's unless the density has a maximum there."], "caution": "The crystal's structure or ground state is in some doubt; see the notes after the results.", "structure": {"cell": {"a": 6.939}, "sites": [["Mg", "8c", 0.25, 0.25, 0.25], ["In", "4a", 0, 0, 0], ["Ga", "4b", 0.5, 0.5, 0.5]], "relaxed_in": "r²SCAN", "starting_structure": "a calculated one from the Alexandria database"}, "values": {"mean_charges_e": {"Mg": 1.51, "In": -1.68, "Ga": -1.34}, "mean_basin_volumes_Å3": {"Mg": 7.2, "In": 37.8, "Ga": 31.3}}, "ground_state": {"method": "r²SCAN", "program": "our DFT code", "energy_above_hull_meV_per_atom": 64, "magnetic_order": "none"}, "notes_on_the_results": {"notes": ["The remaining notes are on the crystal's structure and ground state.", "Another structure of this formula, one from Alexandria in space group P4/mmm, lies 23 meV per atom below the crystal."]}, "run_times": {"this_property": ["Our DFT code, r²SCAN single point with Bader charges (4 atoms, 14×14×14 k-mesh): 9 s on 4 vCPUs (Intel Xeon)."]}}